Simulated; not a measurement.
{"formula": "Sr2Au5Al", "space_group": "I4mm", "property": "optical response and colour of a metal", "method": {"name": "r²SCAN", "program": "dft", "known_error": "In our tests on 21 metals, its reflectance near 633 nm missed the measured one by 4 percentage points in the median, but by 19 to 28 in copper, TiN and AuAl₂, and in an earlier test by 38 in VN."}, "notes": ["The spectrum is that of independent particles, without local fields or spin–orbit coupling. The free electrons' damping isn't calculated, but taken as 0.1 eV. The transitions between bands are smeared by 0.1 eV, and their lifetimes, which would smooth peaks and dips, are left out.", "A reflectance is a flat surface's at normal incidence, and the colour is that of its mirror reflection in daylight. They and ε are means over polarisations. The film is free-standing and has that mean ε, and the sunlight is AM1.5G. The sphere is far smaller than the wavelength, and a value for a range is a mean over photon energy. The dip is the lowest clear local minimum from 390 to 750 nm, and its place is only rough.", "r²SCAN puts the filled d bands of Au too high, so any transitions from them begin too low, in a true metal by some tenths of an eV.", "The lowest plasmon is taken as the first energy at which ε₁ rises through zero with an ε₂ under 2, or under 5 if that zero is sharp."], "structure": {"cell": {"a": 6.474, "c": 9.521}, "sites": [["Sr", "4b", 0, 0.5, 0], ["Au", "2a", 0, 0, 0.0594], ["Au", "8c", 0.2287, 0.2287, 0.2541], ["Al", "2a", 0, 0, 0.7996]], "relaxed_in": "r²SCAN", "starting_structure": "a calculated one from the Alexandria database"}, "values": {"unscreened_plasma_energy_of_free_electrons_eV": 4.8, "least_unscreened_plasma_energy_over_polarisations_eV": 3.31, "polarisation_of_plasmon_and_onset": "across c", "lowest_plasmon_eV": null, "interband_onset_eV": null, "reflectance_percent": {"450 nm": 70, "550 nm": 68, "633 nm": 61, "650 nm": 59}, "permittivity_at_633_nm": {"ε1": -4.5, "ε2": 21}, "dip_in_reflectance": {"wavelength_nm": 690, "reflectance_percent": 57}, "interband_ε2": {"0.5 eV": 51, "0.75 eV": 34, "1 eV": 25, "1.25 eV": 23, "1.5 eV": 18, "2 eV": 21, "3 eV": 4.6, "5 eV": 3.6}, "plasmonic_quality_−ε1/ε2_at_633_nm": 0.22, "colour_CIELAB": {"L*": 85, "a*": -3, "b*": -2, "C*": 4}, "sunlight_absorbed_by_an_opaque_piece_percent": 35, "daylight_through_a_10_nm_film_percent": 25, "width_of_hyperbolic_range_eV": 0.0, "absorption_of_a_small_sphere_in_water_um2_per_um3": {"400 to 700 nm": 21, "700 to 1350 nm": 5.6}, "mean_interband_ε2_from_800_to_2500_nm": 28}, "ground_state": {"method": "r²SCAN", "program": "dft", "energy_above_hull_meV_per_atom": 83, "magnetic_order": "none"}, "notes_on_the_results": {"notes": ["The free electrons' plasma energy is 4.80 eV (5.4 across c and 3.3 along c). The plasmon is given for light polarised across c, where the crystal conducts best. That polarisation's ε₁ first rises through zero at 7.46 eV, but with an ε₂ of 2.1 that is too damped to count as a plasmon. With such a loss a zero counts only if its width is under a fifth of its energy, and this one's width is 5.59 eV. That polarisation has no plasmon up to 22 eV.", "Up to 8 eV, the mean ε₂ of the transitions between bands has local peaks of 21 at 2.0 eV and 4.1 at 5.6 eV. For light polarised across c, the ε₂ of the transitions between bands is already over 1 at 0.3 eV, the lowest energy that is looked at, so no onset is given.", "At 633 nm, by axis, ε is −9.9 + 20i across c and 6.3 + 23i along c. Depending on the polarisation, it reflects 65% across c and 52% along c, a contrast of 12 points by the unrounded values.", "Between 0.5 and 5 eV, a small sphere of it in water absorbs with its most prominent peak at 3.39 eV, where its cross-section for each volume is 104 μm² per μm³ and ε is −3.5 + 3.3i for the polarisation that absorbs most. The sphere's plasmon needs ε₁ near −3.5 and a small ε₂.", "From 3.99 eV to 6.76 eV, ε₁ is negative for one polarisation and positive for another, and that is the widest of several such stretches. But to count as hyperbolic it has to be larger in size than ε₂ in both, and no such range is 0.05 eV wide. Within that stretch it comes nearest at 4.21 eV, where ε is −0.94 + 3.4i across c and 0.87 + 3.2i along c."]}, "run_times": {"this_property": ["r²SCAN single point with independent-particle optics (8 atoms, 7×7×7 k-mesh, 126 bands, k·p interpolation between the k-points): 78 s on 4 vCPUs (AMD EPYC)."]}}